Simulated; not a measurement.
{"material": "amorphous Al₀.₈Ta₀.₂O₁.₂₄N₀.₃₁ on 4H-SiC", "family": "amorphous insulators on GaN and silicon carbide", "design": {"channel": "4H-SiC", "host": "Al", "guest": "Ta", "share": 0.2, "nitrogen": 0.2}, "what": "one periodic stack of amorphous Al₀.₈Ta₀.₂O₁.₂₄N₀.₃₁ and 4H-SiC(0001), with two interfaces", "formula": "Al35Ta9C120H24N16O63Si120", "method": "Quenched from the melt with the learned potential PET-MAD, and partly relaxed in r²SCAN with the channel's inner planes held. The barriers use this stack's line-up, HSE06 edges for the channel, and dielectric-dependent PBE0 edges for the vibrating glass. The channel is two mirrored halves, whose backs are capped with hydrogen and face each other across a gap.", "check_against_measurements": {"summary": "Barriers for holes were compared with 18 photoemission values from three groups, mostly of simple oxides on GaN. A change of insulator within one group's values was 0.63 eV off, against 1.03 eV for predicting no change, but among the metal oxides alone it was hardly better than predicting no change. Barriers for electrons failed the same check (1.6 eV off, no better than no change), and oxynitrides, the interface's own dipole and the other properties are unchecked.", "properties": {"barrier for holes": {"bar": "missed, with an error in a change of 0.63 eV, where 0.5 was allowed and predicting no change gives 1.03", "least_change_taken_as_resolved": "0.65 eV"}}, "failed": {"barrier for electrons": "an error in a change of 1.63 eV, against a bar of 0.50 and 1.60 for predicting no change"}}, "known_limit": "Against 12 measured cases on GaN and SiC, ten of this method's conduction edges were within about 0.8 eV, as often high as low. MgO's was about 3 eV too low, and that of an oxide of Al and Ti 1.5 eV too high. So a change in the barrier for electrons between insulators was no better than predicting none.", "caveats": ["By our own rule, a cell is partly crystallised if its cations' strongest Bragg peak is over half a perfect crystal's. Glassy ones have 0.15 to 0.4 of it, and some lie between.", "The hybrid's gaps of these glasses can miss those of real films by about 2 eV either way. Silica's is 9.9 eV against a measured 8.9 (Afanas'ev and Stesmans, 2000), and MgO's barriers on GaN are 2.3 eV for holes and 0.1 for electrons, against a measured 1.2 and 2.8 (Supardan and colleagues, 2019)."], "against_photoemission": "This very pair wasn't compared. In the check's Al₂O₃ on 4H-SiC, the insulator's conduction edge over the channel's valence edge is 0.82 eV below one group's measured value, and the barrier for holes is 0.71 eV above one group's measured value. Nitrogen moves the valence edge, and this design may miss by another amount.", "quench_ps": 13.8, "partly_crystallised": false, "strongest_bragg_peak_of_the_cations": 0.226, "barriers_ev": {"electrons": 0.634, "holes": 2.035}, "r2scan_gap_at_one_k_point_ev": 2.055, "largest_force_left_ev_angstrom": 0.102, "structure_from_learned_potential": {"lattice_angstrom": [[9.228, 5.328, 0.0], [-9.228, 5.328, 0.0], [0.0, 0.0, 45.108]], "sites_fractional": [["Si", 0.0008, 0.5061, 0.6087], ["Si", 0.1635, 0.8348, 0.6087], ["Si", 0.0002, 0.0062, 0.6061], ["Si", 0.1773, 0.3407, 0.6101], ["Si", 0.3378, 0.6741, 0.6071], ["Si", 0.3313, 0.1672, 0.6092], ["Si", 0.5056, 0.507, 0.6075], ["Si", 0.6732, 0.8383, 0.6091], ["Si", 0.5039, 0.0066, 0.6059], ["Si", 0.6642, 0.3347, 0.6078], ["Si", 0.8354, 0.6705, 0.6055], ["Si", 0.8342, 0.1763, 0.6084], ["C", 0.1686, 0.6719, 0.5943], ["C", 0.3319, 0.0011, 0.5945], ["C", 0.1688, 0.1717, 0.594], ["C", 0.3376, 0.5064, 0.5941], ["C", 0.5056, 0.8382, 0.5939], ["C", 0.4972, 0.3348, 0.5943], ["C", 0.67, 0.6725, 0.593], ["C", 0.8345, 0.0058, 0.5938], ["C", 0.6681, 0.1722, 0.5923], ["C", 0.8333, 0.5016, 0.5935], ["C", 0.0023, 0.8389, 0.593], ["C", 0.0075, 0.3409, 0.5956], ["Si", 0.1669, 0.6677, 0.5521], ["Si", 0.3326, 0.0001, 0.5521], ["Si", 0.1672, 0.1681, 0.552], ["Si", 0.3335, 0.5007, 0.5521], ["Si", 0.5015, 0.8341, 0.5519], ["Si", 0.4991, 0.3331, 0.5522], ["Si", 0.6669, 0.6679, 0.5516], ["Si", 0.833, 0.0007, 0.552], ["Si", 0.6672, 0.1678, 0.5514], ["Si", 0.8331, 0.4995, 0.5518], ["Si", 0.0007, 0.8344, 0.5514], ["Si", 0.0018, 0.3348, 0.5528], ["C", 0.1667, 0.5, 0.5379], ["C", 0.3333, 0.8333, 0.5379], ["C", 0.1667, 1.0, 0.5379], ["C", 0.3333, 0.3333, 0.5379], ["C", 0.5, 0.6667, 0.5379], ["C", 0.5, 0.1667, 0.5379], ["C", 0.6667, 0.5, 0.5379], ["C", 0.8333, 0.8333, 0.5379], ["C", 0.6667, 1.0, 0.5379], ["C", 0.8333, 0.3333, 0.5379], ["C", 0.0, 0.6667, 0.5379], ["C", 0.0, 0.1667, 0.5379], ["Si", 0.1667, 0.5, 0.4959], ["Si", 0.3333, 0.8333, 0.4959], ["Si", 0.1667, 1.0, 0.4959], ["Si", 0.3333, 0.3333, 0.4959], ["Si", 0.5, 0.6667, 0.4959], ["Si", 0.5, 0.1667, 0.4959], ["Si", 0.6667, 0.5, 0.4959], ["Si", 0.8333, 0.8333, 0.4959], ["Si", 0.6667, 1.0, 0.4959], ["Si", 0.8333, 0.3333, 0.4959], ["Si", 0.0, 0.6667, 0.4959], ["Si", 0.0, 0.1667, 0.4959], ["C", 0.1667, 0.6667, 0.4819], ["C", 0.3333, 0.0, 0.4819], ["C", 0.1667, 0.1667, 0.4819], ["C", 0.3333, 0.5, 0.4819], ["C", 0.5, 0.8333, 0.4819], ["C", 0.5, 0.3333, 0.4819], ["C", 0.6667, 0.6667, 0.4819], ["C", 0.8333, 0.0, 0.4819], ["C", 0.6667, 0.1667, 0.4819], ["C", 0.8333, 0.5, 0.4819], ["C", 0.0, 0.8333, 0.4819], ["C", 0.0, 0.3333, 0.4819], ["Si", 0.1667, 0.6667, 0.4401], ["Si", 0.3333, 0.0, 0.4401], ["Si", 0.1667, 0.1667, 0.4401], ["Si", 0.3333, 0.5, 0.4401], ["Si", 0.5, 0.8333, 0.4401], ["Si", 0.5, 0.3333, 0.4401], ["Si", 0.6667, 0.6667, 0.4401], ["Si", 0.8333, 0.0, 0.4401], ["Si", 0.6667, 0.1667, 0.4401], ["Si", 0.8333, 0.5, 0.4401], ["Si", 0.0, 0.8333, 0.4401], ["Si", 0.0, 0.3333, 0.4401], ["C", 1.0, 0.5, 0.4262], ["C", 0.1667, 0.8333, 0.4262], ["C", 0.0, 0.0, 0.4262], ["C", 0.1667, 0.3333, 0.4262], ["C", 0.3333, 0.6667, 0.4262], ["C", 0.3333, 0.1667, 0.4262], ["C", 0.5, 0.5, 0.4262], ["C", 0.6667, 0.8333, 0.4262], ["C", 0.5, 1.0, 0.4262], ["C", 0.6667, 0.3333, 0.4262], ["C", 0.8333, 0.6667, 0.4262], ["C", 0.8333, 0.1667, 0.4262], ["Si", 1.0, 0.5, 0.3843], ["Si", 0.1667, 0.8333, 0.3843], ["Si", 0.0, 0.0, 0.3843], ["Si", 0.1667, 0.3333, 0.3843], ["Si", 0.3333, 0.6667, 0.3843], ["Si", 0.3333, 0.1667, 0.3843], ["Si", 0.5, 0.5, 0.3843], ["Si", 0.6667, 0.8333, 0.3843], ["Si", 0.5, 1.0, 0.3843], ["Si", 0.6667, 0.3333, 0.3843], ["Si", 0.8333, 0.6667, 0.3843], ["Si", 0.8333, 0.1667, 0.3843], ["C", 0.1667, 0.6667, 0.3703], ["C", 0.3333, 0.0, 0.3703], ["C", 0.1667, 0.1667, 0.3703], ["C", 0.3333, 0.5, 0.3703], ["C", 0.5, 0.8333, 0.3703], ["C", 0.5, 0.3333, 0.3703], ["C", 0.6667, 0.6667, 0.3703], ["C", 0.8333, 0.0, 0.3703], ["C", 0.6667, 0.1667, 0.3703], ["C", 0.8333, 0.5, 0.3703], ["C", 0.0, 0.8333, 0.3703], ["C", 0.0, 0.3333, 0.3703], ["H", 0.1667, 0.6667, 0.3465], ["H", 0.3333, 0.0, 0.3465], ["H", 0.1667, 0.1667, 0.3465], ["H", 0.3333, 0.5, 0.3465], ["H", 0.5, 0.8333, 0.3465], ["H", 0.5, 0.3333, 0.3465], ["H", 0.6667, 0.6667, 0.3465], ["H", 0.8333, 0.0, 0.3465], ["H", 0.6667, 0.1667, 0.3465], ["H", 0.8333, 0.5, 0.3465], ["H", 0.0, 0.8333, 0.3465], ["H", 0.0, 0.3333, 0.3465], ["Si", 0.0023, 0.5006, 0.9992], ["Si", 0.1685, 0.8372, 0.9996], ["Si", 0.9995, 0.997, 0.9987], ["Si", 0.1664, 0.3342, 0.0003], ["Si", 0.3334, 0.6672, 0.0027], ["Si", 0.333, 0.1729, 0.9978], ["Si", 0.4992, 0.4973, 0.001], ["Si", 0.6649, 0.8302, 0.0009], ["Si", 0.505, 0.0043, 0.0012], ["Si", 0.6674, 0.3293, 0.9994], ["Si", 0.8329, 0.6658, 0.0008], ["Si", 0.8305, 0.1635, 0.0003], ["C", 0.1666, 0.6681, 0.0139], ["C", 0.336, 0.0051, 0.0125], ["C", 0.1648, 0.1665, 0.0132], ["C", 0.3337, 0.4997, 0.0146], ["C", 0.5005, 0.8343, 0.0145], ["C", 0.5012, 0.3331, 0.0136], ["C", 0.6651, 0.6649, 0.0145], ["C", 0.8328, 0.9964, 0.0133], ["C", 0.6674, 0.1667, 0.0156], ["C", 0.8351, 0.4989, 0.0129], ["C", 0.0004, 0.8325, 0.0142], ["C", 0.0001, 0.3338, 0.0133], ["Si", 0.166, 0.6668, 0.056], ["Si", 0.3338, 0.0017, 0.0552], ["Si", 0.1662, 0.1664, 0.0553], ["Si", 0.3334, 0.4996, 0.0564], ["Si", 0.5005, 0.8339, 0.0564], ["Si", 0.5, 0.3328, 0.0556], ["Si", 0.6664, 0.6664, 0.0562], ["Si", 0.8334, 0.9992, 0.0556], ["Si", 0.6665, 0.1668, 0.0564], ["Si", 0.8339, 0.4996, 0.0554], ["Si", 0.0002, 0.8334, 0.0557], ["Si", 0.9999, 0.3335, 0.0556], ["C", 0.1667, 0.5, 0.0697], ["C", 0.3333, 0.8333, 0.0697], ["C", 0.1667, 1.0, 0.0697], ["C", 0.3333, 0.3333, 0.0697], ["C", 0.5, 0.6667, 0.0697], ["C", 0.5, 0.1667, 0.0697], ["C", 0.6667, 0.5, 0.0697], ["C", 0.8333, 0.8333, 0.0697], ["C", 0.6667, 1.0, 0.0697], ["C", 0.8333, 0.3333, 0.0697], ["C", 0.0, 0.6667, 0.0697], ["C", 0.0, 0.1667, 0.0697], ["Si", 0.1667, 0.5, 0.1116], ["Si", 0.3333, 0.8333, 0.1116], ["Si", 0.1667, 1.0, 0.1116], ["Si", 0.3333, 0.3333, 0.1116], ["Si", 0.5, 0.6667, 0.1116], ["Si", 0.5, 0.1667, 0.1116], ["Si", 0.6667, 0.5, 0.1116], ["Si", 0.8333, 0.8333, 0.1116], ["Si", 0.6667, 1.0, 0.1116], ["Si", 0.8333, 0.3333, 0.1116], ["Si", 0.0, 0.6667, 0.1116], ["Si", 0.0, 0.1667, 0.1116], ["C", 0.1667, 0.6667, 0.1256], ["C", 0.3333, 0.0, 0.1256], ["C", 0.1667, 0.1667, 0.1256], ["C", 0.3333, 0.5, 0.1256], ["C", 0.5, 0.8333, 0.1256], ["C", 0.5, 0.3333, 0.1256], ["C", 0.6667, 0.6667, 0.1256], ["C", 0.8333, 0.0, 0.1256], ["C", 0.6667, 0.1667, 0.1256], ["C", 0.8333, 0.5, 0.1256], ["C", 0.0, 0.8333, 0.1256], ["C", 0.0, 0.3333, 0.1256], ["Si", 0.1667, 0.6667, 0.1675], ["Si", 0.3333, 0.0, 0.1675], ["Si", 0.1667, 0.1667, 0.1675], ["Si", 0.3333, 0.5, 0.1675], ["Si", 0.5, 0.8333, 0.1675], ["Si", 0.5, 0.3333, 0.1675], ["Si", 0.6667, 0.6667, 0.1675], ["Si", 0.8333, 0.0, 0.1675], ["Si", 0.6667, 0.1667, 0.1675], ["Si", 0.8333, 0.5, 0.1675], ["Si", 0.0, 0.8333, 0.1675], ["Si", 0.0, 0.3333, 0.1675], ["C", 1.0, 0.5, 0.1813], ["C", 0.1667, 0.8333, 0.1813], ["C", 0.0, 0.0, 0.1813], ["C", 0.1667, 0.3333, 0.1813], ["C", 0.3333, 0.6667, 0.1813], ["C", 0.3333, 0.1667, 0.1813], ["C", 0.5, 0.5, 0.1813], ["C", 0.6667, 0.8333, 0.1813], ["C", 0.5, 1.0, 0.1813], ["C", 0.6667, 0.3333, 0.1813], ["C", 0.8333, 0.6667, 0.1813], ["C", 0.8333, 0.1667, 0.1813], ["Si", 1.0, 0.5, 0.2233], ["Si", 0.1667, 0.8333, 0.2233], ["Si", 0.0, 0.0, 0.2233], ["Si", 0.1667, 0.3333, 0.2233], ["Si", 0.3333, 0.6667, 0.2233], ["Si", 0.3333, 0.1667, 0.2233], ["Si", 0.5, 0.5, 0.2233], ["Si", 0.6667, 0.8333, 0.2233], ["Si", 0.5, 1.0, 0.2233], ["Si", 0.6667, 0.3333, 0.2233], ["Si", 0.8333, 0.6667, 0.2233], ["Si", 0.8333, 0.1667, 0.2233], ["C", 0.1667, 0.6667, 0.2373], ["C", 0.3333, 0.0, 0.2373], ["C", 0.1667, 0.1667, 0.2373], ["C", 0.3333, 0.5, 0.2373], ["C", 0.5, 0.8333, 0.2373], ["C", 0.5, 0.3333, 0.2373], ["C", 0.6667, 0.6667, 0.2373], ["C", 0.8333, 0.0, 0.2373], ["C", 0.6667, 0.1667, 0.2373], ["C", 0.8333, 0.5, 0.2373], ["C", 0.0, 0.8333, 0.2373], ["C", 0.0, 0.3333, 0.2373], ["H", 0.1667, 0.6667, 0.261], ["H", 0.3333, 0.0, 0.261], ["H", 0.1667, 0.1667, 0.261], ["H", 0.3333, 0.5, 0.261], ["H", 0.5, 0.8333, 0.261], ["H", 0.5, 0.3333, 0.261], ["H", 0.6667, 0.6667, 0.261], ["H", 0.8333, 0.0, 0.261], ["H", 0.6667, 0.1667, 0.261], ["H", 0.8333, 0.5, 0.261], ["H", 0.0, 0.8333, 0.261], ["H", 0.0, 0.3333, 0.261], ["Al", 0.8484, 0.0319, 0.6605], ["N", 0.4884, 0.0264, 0.804], ["O", 0.3128, 0.4831, 0.9198], ["O", 0.3933, 0.806, 0.6925], ["Al", 0.0135, 0.0411, 0.7184], ["O", 0.8778, 0.4694, 0.7713], ["O", 0.6958, 0.5356, 0.7436], ["O", 0.8127, 0.1531, 0.9654], ["O", 0.9032, 0.7041, 0.8653], ["O", 0.6799, 0.7276, 0.8452], ["Ta", 0.0622, 0.614, 0.787], ["Al", 0.1493, 0.9979, 0.6614], ["N", 0.2577, 0.8794, 0.8716], ["N", 0.402, 0.1637, 0.8476], ["Al", 0.9011, 0.9897, 0.8128], ["N", 0.6955, 0.5046, 0.814], ["Al", 0.0871, 0.8856, 0.7864], ["O", 0.2192, 0.3518, 0.646], ["Al", 0.6928, 0.6711, 0.6664], ["O", 0.5263, 0.9986, 0.9643], ["O", 0.734, 0.306, 0.6988], ["O", 0.2328, 0.0601, 0.7744], ["O", 0.23, 0.3916, 0.8023], ["Al", 0.4413, 0.6137, 0.7254], ["O", 0.7122, 0.2165, 0.8493], ["Al", 0.3373, 0.3474, 0.9416], ["O", 0.652, 0.3178, 0.6433], ["O", 0.0901, 0.6208, 0.6958], ["N", 0.205, 0.6195, 0.7594], ["O", 0.6664, 0.3084, 0.964], ["Al", 0.1129, 0.5056, 0.7226], ["O", 0.4075, 0.9542, 0.7477], ["Al", 0.363, 0.8311, 0.7809], ["O", 0.0572, 0.1497, 0.7962], ["Ta", 0.7015, 0.2758, 0.8871], ["Al", 0.5095, 0.9261, 0.7193], ["O", 0.1873, 0.3622, 0.9637], ["O", 0.4835, 0.356, 0.6977], ["N", 0.9502, 0.8549, 0.8128], ["Al", 0.707, 0.0829, 0.8242], ["O", 0.3764, 0.4839, 0.7562], ["N", 0.6849, 0.8434, 0.6491], ["O", 0.8598, 0.8878, 0.7391], ["Al", 0.6616, 0.653, 0.9477], ["O", 0.882, 0.1019, 0.8395], ["O", 0.3505, 0.6956, 0.6436], ["Al", 0.3033, 0.5523, 0.7822], ["O", 0.644, 0.4216, 0.8724], ["O", 0.1, 0.9723, 0.6979], ["N", 0.8233, 0.1745, 0.6454], ["Al", 0.2492, 0.6467, 0.677], ["O", 0.0276, 0.5113, 0.9619], ["Al", 0.9652, 0.6429, 0.6682], ["O", 0.8352, 0.4765, 0.9077], ["O", 0.4297, 0.444, 0.8467], ["Al", 0.0694, 0.829, 0.8829], ["O", 0.8139, 0.6617, 0.965], ["Al", 0.3055, 0.7496, 0.8906], ["Ta", 0.3096, 0.4392, 0.8767], ["Al", 0.8566, 0.7089, 0.733], ["O", 0.0062, 0.5335, 0.6443], ["O", 0.8446, 0.2316, 0.7993], ["O", 0.3052, 0.1442, 0.6454], ["O", 0.5444, 0.8004, 0.742], ["Al", 0.9889, 0.5846, 0.9288], ["O", 0.7305, 0.9393, 0.7955], ["Al", 0.5473, 0.3741, 0.8383], ["O", 0.6415, 0.2638, 0.7619], ["O", 0.5745, 0.9263, 0.8466], ["N", 0.3566, 0.6372, 0.8668], ["O", 0.4991, 0.4976, 0.9635], ["Al", 0.7663, 0.5846, 0.891], ["O", 0.4235, 0.7164, 0.8002], ["Al", 0.8123, 0.1827, 0.7096], ["O", 0.922, 0.1037, 0.6963], ["Ta", 0.2437, 0.2568, 0.773], ["O", 0.1235, 0.3296, 0.8614], ["O", 0.3378, 0.6738, 0.9655], ["O", 0.1369, 0.8332, 0.6463], ["Ta", 0.4517, 0.1209, 0.7735], ["O", 0.3268, 0.198, 0.9622], ["Al", 0.0809, 0.9118, 0.9405], ["O", 0.9982, 0.0095, 0.6436], ["Al", 0.6983, 0.4517, 0.7769], ["O", 0.0022, 0.9859, 0.9629], ["O", 0.6688, 0.6429, 0.9108], ["Al", 0.6794, 0.1696, 0.9447], ["N", 0.6416, 0.0336, 0.6915], ["O", 0.4402, 0.2972, 0.7831], ["O", 0.4561, 0.8322, 0.9126], ["Al", 0.6778, 0.4387, 0.7065], ["N", 0.8195, 0.6324, 0.6943], ["Ta", 0.3539, 0.1154, 0.8887], ["O", 0.1566, 0.6124, 0.9138], ["O", 0.8395, 0.677, 0.6417], ["Al", 0.8257, 0.2805, 0.7631], ["Al", 0.5338, 0.8797, 0.6637], ["O", 0.7523, 0.0969, 0.7463], ["O", 0.6355, 0.8004, 0.9633], ["Al", 0.4913, 0.8304, 0.9482], ["Al", 0.2011, 0.5232, 0.9431], ["O", 0.9573, 0.3401, 0.7324], ["O", 0.7954, 0.2161, 0.9129], ["N", 0.5237, 0.1526, 0.909], ["N", 0.2069, 0.8199, 0.8035], ["N", 0.0629, 0.4935, 0.8175], ["Ta", 0.0303, 0.3015, 0.8224], ["O", 0.9959, 0.7475, 0.9187], ["O", 0.1457, 0.9999, 0.9049], ["N", 0.5239, 0.5238, 0.6452], ["O", 0.5515, 0.6274, 0.6957], ["N", 0.272, 0.5132, 0.7011], ["Al", 0.3343, 0.9654, 0.8341], ["Al", 0.6684, 0.1848, 0.6636], ["Ta", 0.5162, 0.7381, 0.8398], ["O", 0.3413, 0.2877, 0.9026], ["O", 0.5118, 0.0106, 0.6424], ["O", 0.1453, 0.1984, 0.738], ["Al", 0.8109, 0.6872, 0.8298], ["Al", 0.7267, 0.9243, 0.7565], ["O", 0.0011, 0.7479, 0.7589], ["Ta", 0.3836, 0.429, 0.6751], ["O", 0.1693, 0.8469, 0.9637]]}, "structure_after_r2scan": {"lattice_angstrom": [[9.228, 5.328, 0.0], [-9.228, 5.328, 0.0], [0.0, 0.0, 45.108]], "sites_fractional": [["Si", 0.9993, 0.5025, 0.6081], ["Si", 0.1622, 0.8314, 0.6081], ["Si", 0.9981, 0.0015, 0.6056], ["Si", 0.1734, 0.3359, 0.609], ["Si", 0.3345, 0.6693, 0.6066], ["Si", 0.3289, 0.1636, 0.6089], ["Si", 0.5023, 0.5013, 0.6069], ["Si", 0.6695, 0.8324, 0.6088], ["Si", 0.5009, 0.0021, 0.6057], ["Si", 0.6626, 0.33, 0.6078], ["Si", 0.8334, 0.6663, 0.6055], ["Si", 0.8317, 0.171, 0.6086], ["C", 0.1668, 0.6683, 0.5939], ["C", 0.3306, 0.9984, 0.5943], ["C", 0.1663, 0.1676, 0.5936], ["C", 0.335, 0.5025, 0.5937], ["C", 0.5027, 0.8342, 0.5937], ["C", 0.4959, 0.3307, 0.5942], ["C", 0.6677, 0.6679, 0.593], ["C", 0.8322, 0.0015, 0.5938], ["C", 0.6662, 0.168, 0.5923], ["C", 0.8314, 0.4979, 0.5935], ["C", 1.0, 0.8348, 0.5929], ["C", 0.004, 0.3365, 0.5955], ["Si", 0.1666, 0.6671, 0.5519], ["Si", 0.3324, 0.9998, 0.552], ["Si", 0.1668, 0.1673, 0.5518], ["Si", 0.3332, 0.5001, 0.5519], ["Si", 0.5012, 0.8334, 0.5518], ["Si", 0.4988, 0.3321, 0.5521], ["Si", 0.6667, 0.6671, 0.5515], ["Si", 0.8326, 0.0, 0.5519], ["Si", 0.6669, 0.1671, 0.5514], ["Si", 0.8326, 0.4988, 0.5518], ["Si", 0.0003, 0.8336, 0.5513], ["Si", 0.001, 0.3339, 0.5527], ["C", 0.1667, 0.5, 0.5379], ["C", 0.3333, 0.8333, 0.5379], ["C", 0.1667, 1.0, 0.5379], ["C", 0.3333, 0.3333, 0.5379], ["C", 0.5, 0.6667, 0.5379], ["C", 0.5, 0.1667, 0.5379], ["C", 0.6667, 0.5, 0.5379], ["C", 0.8333, 0.8333, 0.5379], ["C", 0.6667, 1.0, 0.5379], ["C", 0.8333, 0.3333, 0.5379], ["C", 0.0, 0.6667, 0.5379], ["C", 0.0, 0.1667, 0.5379], ["Si", 0.1667, 0.5, 0.4959], ["Si", 0.3333, 0.8333, 0.4959], ["Si", 0.1667, 1.0, 0.4959], ["Si", 0.3333, 0.3333, 0.4959], ["Si", 0.5, 0.6667, 0.4959], ["Si", 0.5, 0.1667, 0.4959], ["Si", 0.6667, 0.5, 0.4959], ["Si", 0.8333, 0.8333, 0.4959], ["Si", 0.6667, 1.0, 0.4959], ["Si", 0.8333, 0.3333, 0.4959], ["Si", 0.0, 0.6667, 0.4959], ["Si", 0.0, 0.1667, 0.4959], ["C", 0.1667, 0.6667, 0.4819], ["C", 0.3333, 0.0, 0.4819], ["C", 0.1667, 0.1667, 0.4819], ["C", 0.3333, 0.5, 0.4819], ["C", 0.5, 0.8333, 0.4819], ["C", 0.5, 0.3333, 0.4819], ["C", 0.6667, 0.6667, 0.4819], ["C", 0.8333, 0.0, 0.4819], ["C", 0.6667, 0.1667, 0.4819], ["C", 0.8333, 0.5, 0.4819], ["C", 0.0, 0.8333, 0.4819], ["C", 0.0, 0.3333, 0.4819], ["Si", 0.1667, 0.6667, 0.4401], ["Si", 0.3333, 0.0, 0.4401], ["Si", 0.1667, 0.1667, 0.4401], ["Si", 0.3333, 0.5, 0.4401], ["Si", 0.5, 0.8333, 0.4401], ["Si", 0.5, 0.3333, 0.4401], ["Si", 0.6667, 0.6667, 0.4401], ["Si", 0.8333, 0.0, 0.4401], ["Si", 0.6667, 0.1667, 0.4401], ["Si", 0.8333, 0.5, 0.4401], ["Si", 0.0, 0.8333, 0.4401], ["Si", 0.0, 0.3333, 0.4401], ["C", 1.0, 0.5, 0.4262], ["C", 0.1667, 0.8333, 0.4262], ["C", 0.0, 0.0, 0.4262], ["C", 0.1667, 0.3333, 0.4262], ["C", 0.3333, 0.6667, 0.4262], ["C", 0.3333, 0.1667, 0.4262], ["C", 0.5, 0.5, 0.4262], ["C", 0.6667, 0.8333, 0.4262], ["C", 0.5, 1.0, 0.4262], ["C", 0.6667, 0.3333, 0.4262], ["C", 0.8333, 0.6667, 0.4262], ["C", 0.8333, 0.1667, 0.4262], ["Si", 1.0, 0.5, 0.3843], ["Si", 0.1667, 0.8333, 0.3843], ["Si", 0.0, 0.0, 0.3843], ["Si", 0.1667, 0.3333, 0.3843], ["Si", 0.3333, 0.6667, 0.3843], ["Si", 0.3333, 0.1667, 0.3843], ["Si", 0.5, 0.5, 0.3843], ["Si", 0.6667, 0.8333, 0.3843], ["Si", 0.5, 1.0, 0.3843], ["Si", 0.6667, 0.3333, 0.3843], ["Si", 0.8333, 0.6667, 0.3843], ["Si", 0.8333, 0.1667, 0.3843], ["C", 0.1667, 0.6667, 0.3703], ["C", 0.3333, 0.0, 0.3703], ["C", 0.1667, 0.1667, 0.3703], ["C", 0.3333, 0.5, 0.3703], ["C", 0.5, 0.8333, 0.3703], ["C", 0.5, 0.3333, 0.3703], ["C", 0.6667, 0.6667, 0.3703], ["C", 0.8333, 0.0, 0.3703], ["C", 0.6667, 0.1667, 0.3703], ["C", 0.8333, 0.5, 0.3703], ["C", 0.0, 0.8333, 0.3703], ["C", 0.0, 0.3333, 0.3703], ["H", 0.1667, 0.6667, 0.3465], ["H", 0.3333, 0.0, 0.3465], ["H", 0.1667, 0.1667, 0.3465], ["H", 0.3333, 0.5, 0.3465], ["H", 0.5, 0.8333, 0.3465], ["H", 0.5, 0.3333, 0.3465], ["H", 0.6667, 0.6667, 0.3465], ["H", 0.8333, 0.0, 0.3465], ["H", 0.6667, 0.1667, 0.3465], ["H", 0.8333, 0.5, 0.3465], ["H", 0.0, 0.8333, 0.3465], ["H", 0.0, 0.3333, 0.3465], ["Si", 0.0011, 0.4989, 0.9995], ["Si", 0.1666, 0.835, 0.9992], ["Si", 0.9984, 0.995, 0.9986], ["Si", 0.1656, 0.3327, 0.0005], ["Si", 0.332, 0.6655, 0.0025], ["Si", 0.332, 0.1711, 0.9978], ["Si", 0.498, 0.4956, 0.0011], ["Si", 0.6642, 0.8289, 0.0006], ["Si", 0.5043, 0.0021, 0.0011], ["Si", 0.6662, 0.3278, 0.9993], ["Si", 0.8317, 0.6645, 0.0008], ["Si", 0.8332, 0.1639, 0.001], ["C", 0.1657, 0.6669, 0.0138], ["C", 0.3352, 0.003, 0.0121], ["C", 0.1638, 0.1648, 0.0131], ["C", 0.3331, 0.4988, 0.0146], ["C", 0.4996, 0.8325, 0.0144], ["C", 0.5005, 0.3317, 0.0136], ["C", 0.6641, 0.6639, 0.0144], ["C", 0.8322, 0.9952, 0.0133], ["C", 0.6672, 0.1652, 0.0154], ["C", 0.8337, 0.4976, 0.0128], ["C", 0.9993, 0.8309, 0.0141], ["C", 0.0006, 0.3334, 0.0138], ["Si", 0.1658, 0.6667, 0.0558], ["Si", 0.3337, 0.0013, 0.0551], ["Si", 0.1659, 0.166, 0.0553], ["Si", 0.3333, 0.4994, 0.0563], ["Si", 0.5003, 0.8335, 0.0563], ["Si", 0.5, 0.3325, 0.0555], ["Si", 0.6662, 0.6662, 0.0561], ["Si", 0.8332, 0.9986, 0.0555], ["Si", 0.6663, 0.1665, 0.0563], ["Si", 0.8336, 0.4993, 0.0554], ["Si", 1.0, 0.833, 0.0557], ["Si", 0.0001, 0.3334, 0.0558], ["C", 0.1667, 0.5, 0.0697], ["C", 0.3333, 0.8333, 0.0697], ["C", 0.1667, 1.0, 0.0697], ["C", 0.3333, 0.3333, 0.0697], ["C", 0.5, 0.6667, 0.0697], ["C", 0.5, 0.1667, 0.0697], ["C", 0.6667, 0.5, 0.0697], ["C", 0.8333, 0.8333, 0.0697], ["C", 0.6667, 1.0, 0.0697], ["C", 0.8333, 0.3333, 0.0697], ["C", 0.0, 0.6667, 0.0697], ["C", 0.0, 0.1667, 0.0697], ["Si", 0.1667, 0.5, 0.1116], ["Si", 0.3333, 0.8333, 0.1116], ["Si", 0.1667, 1.0, 0.1116], ["Si", 0.3333, 0.3333, 0.1116], ["Si", 0.5, 0.6667, 0.1116], ["Si", 0.5, 0.1667, 0.1116], ["Si", 0.6667, 0.5, 0.1116], ["Si", 0.8333, 0.8333, 0.1116], ["Si", 0.6667, 1.0, 0.1116], ["Si", 0.8333, 0.3333, 0.1116], ["Si", 0.0, 0.6667, 0.1116], ["Si", 0.0, 0.1667, 0.1116], ["C", 0.1667, 0.6667, 0.1256], ["C", 0.3333, 0.0, 0.1256], ["C", 0.1667, 0.1667, 0.1256], ["C", 0.3333, 0.5, 0.1256], ["C", 0.5, 0.8333, 0.1256], ["C", 0.5, 0.3333, 0.1256], ["C", 0.6667, 0.6667, 0.1256], ["C", 0.8333, 0.0, 0.1256], ["C", 0.6667, 0.1667, 0.1256], ["C", 0.8333, 0.5, 0.1256], ["C", 0.0, 0.8333, 0.1256], ["C", 0.0, 0.3333, 0.1256], ["Si", 0.1667, 0.6667, 0.1675], ["Si", 0.3333, 0.0, 0.1675], ["Si", 0.1667, 0.1667, 0.1675], ["Si", 0.3333, 0.5, 0.1675], ["Si", 0.5, 0.8333, 0.1675], ["Si", 0.5, 0.3333, 0.1675], ["Si", 0.6667, 0.6667, 0.1675], ["Si", 0.8333, 0.0, 0.1675], ["Si", 0.6667, 0.1667, 0.1675], ["Si", 0.8333, 0.5, 0.1675], ["Si", 0.0, 0.8333, 0.1675], ["Si", 0.0, 0.3333, 0.1675], ["C", 1.0, 0.5, 0.1813], ["C", 0.1667, 0.8333, 0.1813], ["C", 0.0, 0.0, 0.1813], ["C", 0.1667, 0.3333, 0.1813], ["C", 0.3333, 0.6667, 0.1813], ["C", 0.3333, 0.1667, 0.1813], ["C", 0.5, 0.5, 0.1813], ["C", 0.6667, 0.8333, 0.1813], ["C", 0.5, 1.0, 0.1813], ["C", 0.6667, 0.3333, 0.1813], ["C", 0.8333, 0.6667, 0.1813], ["C", 0.8333, 0.1667, 0.1813], ["Si", 1.0, 0.5, 0.2233], ["Si", 0.1667, 0.8333, 0.2233], ["Si", 0.0, 0.0, 0.2233], ["Si", 0.1667, 0.3333, 0.2233], ["Si", 0.3333, 0.6667, 0.2233], ["Si", 0.3333, 0.1667, 0.2233], ["Si", 0.5, 0.5, 0.2233], ["Si", 0.6667, 0.8333, 0.2233], ["Si", 0.5, 1.0, 0.2233], ["Si", 0.6667, 0.3333, 0.2233], ["Si", 0.8333, 0.6667, 0.2233], ["Si", 0.8333, 0.1667, 0.2233], ["C", 0.1667, 0.6667, 0.2373], ["C", 0.3333, 0.0, 0.2373], ["C", 0.1667, 0.1667, 0.2373], ["C", 0.3333, 0.5, 0.2373], ["C", 0.5, 0.8333, 0.2373], ["C", 0.5, 0.3333, 0.2373], ["C", 0.6667, 0.6667, 0.2373], ["C", 0.8333, 0.0, 0.2373], ["C", 0.6667, 0.1667, 0.2373], ["C", 0.8333, 0.5, 0.2373], ["C", 0.0, 0.8333, 0.2373], ["C", 0.0, 0.3333, 0.2373], ["H", 0.1667, 0.6667, 0.261], ["H", 0.3333, 0.0, 0.261], ["H", 0.1667, 0.1667, 0.261], ["H", 0.3333, 0.5, 0.261], ["H", 0.5, 0.8333, 0.261], ["H", 0.5, 0.3333, 0.261], ["H", 0.6667, 0.6667, 0.261], ["H", 0.8333, 0.0, 0.261], ["H", 0.6667, 0.1667, 0.261], ["H", 0.8333, 0.5, 0.261], ["H", 0.0, 0.8333, 0.261], ["H", 0.0, 0.3333, 0.261], ["Al", 0.8414, 0.0178, 0.6597], ["N", 0.463, 0.0002, 0.8038], ["O", 0.3109, 0.4799, 0.9199], ["O", 0.3817, 0.7874, 0.6924], ["Al", 0.9988, 0.0171, 0.7178], ["O", 0.8612, 0.4443, 0.7723], ["O", 0.6825, 0.5105, 0.7431], ["O", 0.8261, 0.1609, 0.966], ["O", 0.888, 0.6788, 0.8651], ["O", 0.6672, 0.7073, 0.845], ["Ta", 0.0477, 0.5889, 0.7868], ["Al", 0.1458, 0.9902, 0.6608], ["N", 0.2403, 0.8628, 0.8709], ["N", 0.377, 0.1463, 0.8462], ["Al", 0.8883, 0.9646, 0.8129], ["N", 0.6743, 0.4807, 0.8134], ["Al", 0.0706, 0.8597, 0.7855], ["O", 0.2124, 0.3456, 0.6451], ["Al", 0.6834, 0.6576, 0.6659], ["O", 0.531, 0.9968, 0.9641], ["O", 0.7228, 0.2886, 0.6988], ["O", 0.2172, 0.0357, 0.774], ["O", 0.2174, 0.368, 0.8015], ["Al", 0.4283, 0.5926, 0.7246], ["O", 0.6959, 0.1927, 0.8495], ["Al", 0.3329, 0.3429, 0.9417], ["O", 0.6518, 0.3106, 0.6434], ["O", 0.0782, 0.6022, 0.6959], ["N", 0.189, 0.592, 0.759], ["O", 0.6658, 0.3049, 0.9638], ["Al", 0.1002, 0.4837, 0.7219], ["O", 0.3931, 0.927, 0.7476], ["Al", 0.3469, 0.8086, 0.7815], ["O", 0.0453, 0.1256, 0.7965], ["Ta", 0.6795, 0.2528, 0.8869], ["Al", 0.4984, 0.9047, 0.7191], ["O", 0.1847, 0.359, 0.9638], ["O", 0.4709, 0.3351, 0.6969], ["N", 0.9341, 0.8275, 0.8121], ["Al", 0.7014, 0.0618, 0.8255], ["O", 0.3622, 0.461, 0.7551], ["N", 0.6772, 0.8323, 0.6488], ["O", 0.8473, 0.8646, 0.739], ["Al", 0.6579, 0.6484, 0.9477], ["O", 0.8724, 0.0778, 0.84], ["O", 0.3462, 0.688, 0.6433], ["Al", 0.2909, 0.5286, 0.7813], ["O", 0.6289, 0.4033, 0.8723], ["O", 0.0929, 0.958, 0.6971], ["N", 0.8172, 0.1624, 0.6457], ["Al", 0.2376, 0.63, 0.6762], ["O", 0.0239, 0.5053, 0.9621], ["Al", 0.9527, 0.6251, 0.6684], ["O", 0.8213, 0.454, 0.908], ["O", 0.4157, 0.4331, 0.8469], ["Al", 0.0516, 0.8088, 0.8827], ["O", 0.8113, 0.6606, 0.965], ["Al", 0.2958, 0.7388, 0.8903], ["Ta", 0.2959, 0.4263, 0.8772], ["Al", 0.8406, 0.6841, 0.7328], ["O", 0.0062, 0.5281, 0.6439], ["O", 0.8335, 0.207, 0.7998], ["O", 0.301, 0.1425, 0.6453], ["O", 0.534, 0.7787, 0.7414], ["Al", 0.9779, 0.5661, 0.9284], ["O", 0.7181, 0.9159, 0.7956], ["Al", 0.5283, 0.3562, 0.8385], ["O", 0.6294, 0.237, 0.7625], ["O", 0.5615, 0.9045, 0.8457], ["N", 0.3431, 0.624, 0.8665], ["O", 0.4966, 0.4949, 0.9635], ["Al", 0.7532, 0.563, 0.8915], ["O", 0.4087, 0.6934, 0.7996], ["Al", 0.7985, 0.1613, 0.7096], ["O", 0.9057, 0.0792, 0.6963], ["Ta", 0.2293, 0.2329, 0.7723], ["O", 0.11, 0.3143, 0.862], ["O", 0.3351, 0.6717, 0.9653], ["O", 0.1386, 0.8309, 0.6453], ["Ta", 0.4361, 0.0958, 0.7724], ["O", 0.3265, 0.197, 0.9623], ["Al", 0.0645, 0.8946, 0.9404], ["O", 0.9946, 0.0022, 0.6432], ["Al", 0.6793, 0.4241, 0.7765], ["O", 0.9973, 0.9797, 0.9628], ["O", 0.6601, 0.6274, 0.911], ["Al", 0.6866, 0.1663, 0.9471], ["N", 0.6276, 0.0178, 0.6916], ["O", 0.4277, 0.2752, 0.7799], ["O", 0.4458, 0.8225, 0.9124], ["Al", 0.6642, 0.4185, 0.7056], ["N", 0.8061, 0.6132, 0.6939], ["Ta", 0.3288, 0.098, 0.8872], ["O", 0.1468, 0.5982, 0.9134], ["O", 0.8355, 0.669, 0.6418], ["Al", 0.8136, 0.2565, 0.7635], ["Al", 0.5218, 0.8654, 0.6632], ["O", 0.7414, 0.0739, 0.7464], ["O", 0.6335, 0.7977, 0.9629], ["Al", 0.4887, 0.8264, 0.9478], ["Al", 0.1989, 0.5194, 0.9434], ["O", 0.9433, 0.3182, 0.7323], ["O", 0.7689, 0.1861, 0.9126], ["N", 0.4977, 0.1368, 0.9067], ["N", 0.1875, 0.7932, 0.8031], ["N", 0.0518, 0.4689, 0.817], ["Ta", 0.021, 0.2782, 0.8226], ["O", 0.9831, 0.7283, 0.9187], ["O", 0.1223, 0.9799, 0.9041], ["N", 0.518, 0.5125, 0.6447], ["O", 0.5401, 0.6082, 0.6952], ["N", 0.2602, 0.4942, 0.7001], ["Al", 0.3126, 0.9451, 0.8333], ["Al", 0.6606, 0.1714, 0.6634], ["Ta", 0.5028, 0.7165, 0.8392], ["O", 0.3228, 0.2745, 0.9026], ["O", 0.5066, 0.0023, 0.6422], ["O", 0.1281, 0.1746, 0.7377], ["Al", 0.7942, 0.6617, 0.8297], ["Al", 0.7136, 0.9011, 0.7566], ["O", 0.9861, 0.7221, 0.7581], ["Ta", 0.3752, 0.4124, 0.6738], ["O", 0.1636, 0.8416, 0.9633]]}, "definitions": "The barrier for holes is the channel's valence edge less the insulator's, and that for electrons is the insulator's conduction edge less the channel's. By our own rule, the glass's valence edge passes over one filled level for every 20 anions, which in oxides usually puts it 0.2 to 0.7 eV under the highest, and with nitrogen can put it further. Its conduction edge passes over up to as many empty levels that are spread over fewer than ten atoms.", "run_times": ["r²SCAN and HSE06 on the channel's crystal (8 atoms): 8 s on 16 vCPUs (Intel Xeon).", "melt, quench and vibrations of the glass with PET-MAD, 6 runs (117 atoms): 1,070 to 2,501 s each on 4 vCPUs (AMD EPYC, Intel Xeon).", "r²SCAN relaxation of the glass in the DFT code, 6 runs (117 atoms): 149 to 456 s each on 16 vCPUs (Intel Xeon).", "levels of the glass in the DFT code, once with HSE06 and twice with dielectric-dependent PBE0, 6 runs (117 atoms): 219 to 464 s each on 16 vCPUs (Intel Xeon).", "melt and quench of the insulator on the channel with PET-MAD, 10 runs (291 atoms): 753 to 1,647 s each on 16 vCPUs (AMD EPYC, Intel Xeon).", "r²SCAN relaxation of the stack in the DFT code, 10 runs (387 atoms): 202 to 472 s each on 16 vCPUs (Intel Xeon)."]}